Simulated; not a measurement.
{"step": "Cu(hfac)2* → Cu(hfac)* + hfac*", "abbreviations": {"hfac": "hexafluoroacetylacetonate, C5HO2F6"}, "face": "Cu(111)", "about": "Part of a network of reactions for the thermal atomic layer deposition of Cu on itself. The slab was cut from the crystal at rev-vdW-DF2's lattice (a = 3.608 Å), and is 6.2 Å thick, with its lowest 50% of atoms held. In rev-vdW-DF2's tests of this slab with Cl, CO and an adatom, a finer k-mesh than the energies' moved an energy of adsorption by up to 0.02 eV (1.4%), a wider cell (where the site was the same) by 0.03 eV (2.2%), and more held layers by 0.04 eV (3.0%), where the percentages are of those energies' mean size.", "method": "Plane-wave PAW DFT in our DFT code. rev-vdW-DF2 made the structures and vibrations, from starts that learned potentials proposed, and r²SCAN+rVV10, optB88-vdW and RPBE are single points on those structures. optB88-vdW is close kin to rev-vdW-DF2, so their agreement shows little, and RPBE has no dispersion, so it binds large fragments too weakly. A star marks what is adsorbed. Each fragment is alone in its cell on a clean face, where a film that grows is crowded and rough. Energies are electronic, with no zero-point energy unless they say so. The slab is Cu100, with its lowest 50 atoms held, in a cell of 1.41 nm² by 25 Å, with a dipole correction. Its k-mesh is 2×2 shifted for structures and 3×3 shifted for energies, which are extrapolated from a Gaussian smearing of 0.2 eV. Each energy had a search for lower electronic states. rev-vdW-DF2's also tested for a magnet, and the other methods have spin only where it found one. Wavenumbers are with the slab held still, so by the reduced mass the stretch of a bond to one of its atoms is too low, by up to about half where that atom is much the lighter. Reactants and products are each at their lowest found, and apart, from runs that aren't among those timed here. For a metal complex that any cycle doses, a whole silane, H2, O2, O3 and N2O, that is only among the forms in which it lands from the gas. Free molecules and solids were relaxed in rev-vdW-DF2 too, in cells and meshes of their own, and each method has one cutoff for them and the slab. Atoms count as bonded within 1.22 times the sum of their covalent radii plus 0.1 Å, and hollows of different stacking aren't told apart.", "search": "The learned potential PET-MAD began 32 scans, and refined the lowest, which it also tried at 24 other places. Another learned potential climbed from 32 copies of the lowest tops. DFT tried 4 of the lowest paths, and a lower one may exist. Moves between sites and conformers are taken to be faster than the step. One calculator jumped between all these structures, which is the likely cause of any warning on its trajectory's energy.", "known_errors": ["Against 15 barriers of small molecules on Ru, Rh, Ir and NiAl, derived from measurements (three are those of functionals that match molecular beams, one of them RPBE), the mean absolute error was 0.41 eV (46% of the mean size) in rev-vdW-DF2, 0.50 (55%) in r²SCAN+rVV10, 0.35 (39%) in optB88-vdW and 0.16 (18%) in RPBE. On average rev-vdW-DF2 put the 7 from the gas 0.56 eV (77%) too low, the 5 splittings on the surface 0.29 eV (31%) too low and the 3 recombinations 0.28 eV (22%) too high. In rev-vdW-DF2, 29 differences between them of over 0.2 eV (0.87 on average) were 58% off, and 86% had the right sign. So rev-vdW-DF2 missed our pass mark (0.2 eV and 25%, with differences under 50% off and 85% right in sign). RPBE met it. Trends between faces are barely tested. No measured case had a halogen, a precursor or a large ligand, or was on Mo or a silicide.", "In all 26 whole reactions that were checked against tabulated enthalpies (of metal halides, carbonyls and RuO₄), all four methods put the way from the gaseous precursor to the film too far uphill, by a mean 1.6 to 1.9 eV a molecule (47% to 57% of the mean size). Their spread doesn't show this error, and how it's shared among the steps is unknown.", "A random 162 steps were searched again on PET-MAD alone, about three times as hard and from another seed. In rev-vdW-DF2 its top was over 0.1 eV lower (about 14% of a typical barrier) in 24, and that much higher in 11. Only 10 of the lower ones were converged saddles that lead to the products, and those were at most 0.5 eV lower.", "As a test of the program alone, VASP made r²SCAN+rVV10 single points on the same structures for 1099 steps of smaller fragments without spin. Its barriers differed from our DFT code's by a mean 0.004 eV (0.6% of their mean size), and by at most 0.03."], "outcome": "The top is a saddle that was converged on DFT's forces, with a negative curvature along its mode. DFT relaxations from its two sides gave the structures before and after it. Those could stop at 0.05 eV/Å, so either may be a shelf and no true minimum.", "top_above_the_reactants_eV": {"rev-vdW-DF2": 0.1, "r²SCAN+rVV10": 0.11, "optB88-vdW": 0.09, "RPBE": 0.04, "range": "0.07 eV, of values near zero (0.02 eV without RPBE)"}, "top_above_the_free_molecule_eV": {"rev-vdW-DF2": -1.55, "r²SCAN+rVV10": -1.97, "optB88-vdW": -1.94, "RPBE": 0.47, "range": "2.44 eV, 165% of their mean size (0.42 eV without RPBE)", "signs": "differ, but only by RPBE's"}, "reaction_energy_eV": {"rev-vdW-DF2": 0.04, "r²SCAN+rVV10": -0.01, "optB88-vdW": 0.16, "RPBE": -0.17, "range": "0.33 eV, of values near zero (0.17 eV without RPBE)", "signs": "differ, but only by RPBE's"}, "rates": {"about": "By transition-state theory, at kT/h over the highest in free energy of the top and the two sides, with no tunnelling, diffusion or count of equivalent paths. Where two fragments meet, a constant is per site, and is to be multiplied by both coverages. The adsorbate's atoms vibrate harmonically on a rigid slab, with imaginary modes and those under 50 cm⁻¹ raised to that, which understates the entropy of what is loosely bound.", "°C": [200, 300, 400], "forward": {"rev-vdW-DF2_zero_point_change_to_the_top_eV": 0.0, "rev-vdW-DF2_prefactor_over_the_top_at_300_°C_per_s": "3.8e+12", "log10_rate_constant_per_s": {"rev-vdW-DF2": [11.5, 11.7, 11.9], "r²SCAN+rVV10": [11.4, 11.6, 11.8], "optB88-vdW": [11.6, 11.8, 11.9], "RPBE": [12.2, 12.2, 12.3], "range": [0.8, 0.6, 0.5], "range_without_RPBE": [0.2, 0.2, 0.1]}}, "backward": {"rev-vdW-DF2_zero_point_change_to_the_top_eV": 0.0, "rev-vdW-DF2_prefactor_over_the_top_at_300_°C_per_s": "2.3e+12", "log10_rate_constant_per_s": {"rev-vdW-DF2": [11.8, 11.9, 12.0], "r²SCAN+rVV10": [11.1, 11.3, 11.5], "optB88-vdW": [13.0, 12.9, 12.8], "RPBE": [10.1, 10.5, 10.8], "range": [2.9, 2.4, 2.0], "range_without_RPBE": [1.9, 1.6, 1.3]}}, "from_the_gas": {"about": "Of an ideal gas that is trapped at every collision, and then either leaves or takes this step, on 15 sites a nm².", "collisions_per_site_and_s_at_10_Pa": [3700.0, 3400.0, 3100.0], "log10_chance_per_collision": {"rev-vdW-DF2": [0.0, 0.0, 0.0], "r²SCAN+rVV10": [0.0, 0.0, 0.0], "optB88-vdW": [0.0, 0.0, 0.0], "RPBE": [-10.3, -9.3, -8.6], "range": [10.3, 9.3, 8.6], "range_without_RPBE": [0.0, 0.0, 0.0]}}}, "in_rev-vdW-DF2": {"apart": {"Cu(hfac)2*": "Cu to 3 Cu; O to 1 Cu; O to 2 Cu", "Cu(hfac)*": "Cu to 3 Cu", "hfac*": "O to 2 Cu (×2)"}, "along_the_path": {"before": {"eV_against_the_top_on_the_structures_mesh": -0.04, "parting_Cu1–O16_Å": 2.06, "bonded": "Cu to 3 Cu; O to 2 Cu"}, "top": {"eV_against_the_top_on_the_structures_mesh": 0.0, "parting_Cu1–O16_Å": 2.46, "bonded": "Cu to 3 Cu; O to 1 Cu"}, "after": {"eV_against_the_top_on_the_structures_mesh": -0.16, "parting_Cu1–O16_Å": 4.06, "bonded": "Cu to 3 Cu; O to 2 Cu (×2)"}}, "at_the_top": {"bonds_to_the_slab_Å": {"Cu1–Cu(s)": [2.4, 2.42, 2.5], "O21–Cu(s)": [2.02]}, "own_bonds_Å": {"Cu1–O2": 1.99, "O2–C3": 1.26, "C3–C4": 1.41, "C4–C6": 1.4, "Cu1–O7": 1.99, "C6–O7": 1.27, "C6–C8": 1.54, "C8–F9": 1.35, "C8–F10": 1.35, "C8–F11": 1.36, "C3–C12": 1.55, "C12–F13": 1.35, "C12–F14": 1.36, "C12–F15": 1.34, "O16–C17": 1.27, "C17–C18": 1.4, "C18–C20": 1.4, "C20–O21": 1.27, "C20–C22": 1.54, "C22–F23": 1.35, "C22–F24": 1.34, "C22–F25": 1.36, "C17–C26": 1.54, "C26–F27": 1.35, "C26–F28": 1.35, "C26–F29": 1.36}, "bader_charge_e": -1.02, "bader_charges_e": {"Cu1": 0.56, "O2": -1.1, "C3": 0.84, "C4": -0.04, "C6": 0.83, "O7": -1.11, "C8": 1.74, "F9": -0.63, "F10": -0.62, "F11": -0.63, "C12": 1.75, "F13": -0.63, "F14": -0.63, "F15": -0.62, "O16": -1.13, "C17": 0.82, "C18": -0.01, "C20": 0.81, "O21": -1.14, "C22": 1.76, "F23": -0.63, "F24": -0.62, "F25": -0.63, "C26": 1.75, "F27": -0.62, "F28": -0.63, "F29": -0.63}, "work_function_eV": {"clean": 5.04, "with_it": 5.42}, "d_band_centre_of_the_bonded_atoms_when_clean_eV": -2.45, "largest_move_of_a_slab_atom_Å": 0.16, "wavenumbers_cm-1": "44i 9 17 20 21 23 27 28 30 36 37 41 50 57 72 81 83 96 100 119 134 139 151 165 207 230 242 244 245 248 256 295 300 314 335 350 368 427 428 454 478 486 489 500 503 549 557 561 562 632 646 697 706 709 712 736 747 781 784 805 814 924 925 1040 1049 1064 1069 1075 1083 1117 1124 1125 1130 1144 1159 1200 1206 1274 1278 1385 1448 1515 1517 1539 1582 3150 3150", "structure_Å": "Cu1 0.00 0.00 1.88; O2 -1.63 0.05 3.01; C3 -1.85 -0.88 3.84; C4 -0.96 -1.86 4.32; H5 -1.33 -2.58 5.04; C6 0.38 -1.95 3.91; O7 1.00 -1.23 3.07; C8 1.26 -3.07 4.50; F9 0.59 -3.89 5.34; F10 2.30 -2.53 5.19; F11 1.78 -3.83 3.51; C12 -3.32 -0.96 4.31; F13 -3.48 -1.68 5.44; F14 -4.05 -1.57 3.34; F15 -3.84 0.26 4.51; O16 1.44 1.98 2.14; C17 2.01 2.08 3.27; C18 3.05 1.28 3.77; H19 3.38 1.42 4.79; C20 3.67 0.30 2.99; O21 3.44 0.10 1.75; C22 4.78 -0.57 3.60; F23 4.62 -1.86 3.25; F24 4.84 -0.49 4.94; F25 5.99 -0.16 3.11; C26 1.44 3.20 4.17; F27 0.11 3.03 4.34; F28 2.01 3.26 5.38; F29 1.62 4.40 3.56; Cu(s) -0.19 1.35 -0.09; Cu(s) 1.13 -0.91 -0.06; Cu(s) -1.40 -0.88 0.00; Cu(s) 3.75 -0.95 0.04"}}, "notes": ["In RPBE the reactant lies above the free molecule at this structure, so that method's rates here mean little.", "In optB88-vdW the top lies below the reactants or the products, so the barrier is only the rise to the higher of those."], "run_times": ["a search for a fragment's poses with the learned potential PET-MAD (129 atoms): 4,103 s on 16 vCPUs (Intel Xeon).", "a search for a step's saddles with the learned potential PET-MAD (129 atoms): 2,469 s on 16 vCPUs (AMD EPYC).", "rev-vdW-DF2 search for a saddle and its ends in our DFT code, with the learned potential PET-MAD choosing the steps, 2 runs (129 atoms): 1,827 to 20,193 s each on 16 vCPUs (AMD EPYC, Intel Xeon).", "rev-vdW-DF2 relaxation of a slab in our DFT code (100 atoms): 52 s on 16 vCPUs (AMD EPYC).", "rev-vdW-DF2 single point on a slab in our DFT code, with a search for lower electronic states, 2 runs (100 atoms): 39 to 812 s each on 16 vCPUs (AMD EPYC, Intel Xeon).", "r²SCAN+rVV10 single point on a slab in our DFT code, with a search for lower electronic states, 2 runs (100 to 129 atoms): 264 to 776 s each on 16 vCPUs (AMD EPYC, Intel Xeon).", "optB88-vdW single point on a slab in our DFT code, with a search for lower electronic states, 2 runs (100 to 129 atoms): 146 to 194 s each on 16 vCPUs (AMD EPYC, Intel Xeon).", "RPBE single point on a slab in our DFT code, with a search for lower electronic states, 2 runs (100 to 129 atoms): 118 to 161 s each on 16 vCPUs (Intel Xeon).", "searches for saddles and their ends with a learned potential, and not DFT (129 atoms): 36 s on one shared H100.", "a run of our DFT code that needed more memory (129 atoms): 584 s on 16 vCPUs (AMD EPYC).", "rev-vdW-DF2 single point on a slab in our DFT code, with a search for lower electronic states (129 atoms): 357 s on 32 vCPUs (AMD EPYC).", "rev-vdW-DF2 force constants of an adsorbate by finite differences in our DFT code, 5 runs (129 atoms): 1,151 to 1,800 s each on 16 vCPUs (AMD EPYC, Intel Xeon)."]}